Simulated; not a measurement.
{"formula": "Rb2PtCl6", "space_group": "Fm-3m", "property": "point defect", "of": {"defect": "interstitial H"}, "method": {"name": "r²SCAN+rVV10 supercell at one k-point, searched from several starting structures in PBEsol, corrected for its size, and set against HSE06's band edges", "program": "VASP 6.6.1, with our DFT code for the band edges and the permittivity, and pydefect 0.10.1 for the correction"}, "notes": ["Charges from +1 to −1 were calculated, in a supercell of 54 atoms whose images lie 12.0 Å apart. There, at one mean-value k-point, away from Γ, VASP relaxed eleven defect structures with PBEsol, and then, with r²SCAN+rVV10, the best at each charge that the defect held. A relaxation stops, often at its first step in the second functional, once it is predicted to gain under 4 meV more in the first or 8 meV in the second, and that gain is counted. One that runs out of steps may have up to 50 meV left. The size correction (after Kumagai and Oba) uses a static permittivity of 5.4.", "Only its likeliest places were calculated, so a lower one may have been missed. Only the nearest neighbours are listed, so longer bonds may be left out. In such a compound of Pt, HSE06's gap may be too wide as well as too narrow, and the levels' depths err with it. The edges' error also passes into the formation energies of charged states, and of those with a shallow or localised carrier.", "The remaining notes are on the crystal's structure and ground state.", "In our tests on compounds of Rh, Ir, Pd, Pt or Au with oxygen or a halogen, the gap in r²SCAN+rVV10 was typically 30 to 50% narrower than HSE06's, which may itself be too wide.", "With spin–orbit coupling a gap in r²SCAN+rVV10 is usually too narrow, so it needn't be nearer the real one than the gap without."], "caution": "Some of these results are doubtful; see the notes after them.", "structure": {"cell": {"a": 9.824}, "sites": [["Rb", "8c", 0.25, 0.25, 0.25], ["Pt", "4a", 0, 0, 0], ["Cl", "24e", 0.2374, 0, 0]], "relaxed_in": "r²SCAN+rVV10", "starting_structure": "a measured one from the Crystallography Open Database"}, "values": {"host_band_gap_eV": 3.15, "stable_charges": [1, 0, -1], "transition_levels": [{"charges": "+1/0", "above_valence_band_eV": 1.36, "below_conduction_band_eV": 1.79, "kind": "electron localised at the defect"}, {"charges": "0/-1", "above_valence_band_eV": null, "below_conduction_band_eV": null}], "formation_energy_with_fermi_level_at_valence_band_top_eV": {"+1": -0.39, "0": 0.98, "-1": 3.85}, "formation_energy_with_fermi_level_in_mid_gap_eV": 0.98, "growth_for_these_energies": {"favours_the_defect": "most", "chemical_potentials_from_elements_at_0_K_eV": {"H": -0.71}, "in_equilibrium_with": ["H₂ gas at 1000 K and 1 bar"]}, "unpaired_electrons": {"+1": 0, "0": 1, "-1": 0}, "capture_of_a_carrier": {"charge_before": 0, "captures": "hole", "zero_phonon_line_eV": 1.36, "relaxation_energy_eV": 0.74, "mean_phonon_energy_meV": 47, "huang_rhys_factor": null, "classical_barrier_to_nonradiative_capture_eV": 0.13, "emission_peak_if_radiative_eV": 0.62, "emission_width_at_300_K_eV": 0.52}}, "ground_state": {"method": "r²SCAN+rVV10", "program": "our DFT code", "energy_above_hull_meV_per_atom": 0, "magnetic_order": "none"}, "notes_on_the_results": {"notes": ["Aligned by the mean electrostatic potential, HSE06's valence-band top lies 0.74 eV below r²SCAN+rVV10's, and its conduction-band bottom 0.41 eV above r²SCAN+rVV10's, whose gap is 2.01 eV with the supercell's settings. These values leave out spin–orbit coupling, which narrows the ground state's gap by 0.14 eV. Unless it is said below, a deep level stays put while those edges move, so its depth changes by that edge's shift.", "At the level (+1/0) the electron is localised on and around one Pt (one with 6 Cl neighbours). Its energy is taken from the orbital that it fills, in the distorted cell with that orbital empty, since r²SCAN would spread it out, and moves with the conduction-band bottom from r²SCAN to HSE06. The level (0/−1) isn't settled, since if the localised electron comes out too deep, it comes out too near the conduction band. The crossing (+1/−1) doesn't depend on that, and lies 2.12 eV above the valence-band top.", "At a charge of +1, it has 1 Cl at 1.44 Å. At a charge of −1, it has 1 Pt at 1.60 Å and 1 Cl at 1.63 Å, and one Cl atom has moved 0.8 Å away from it. At a charge of 0 the defect has the localised electron. 50% of its orbital is on one Pt, with 32% in all on two Cl nearby. The Pt's 6 bonds to Cl, of 2.28 to 2.42 Å, lengthen by between 0.00 and 0.39 Å.", "At a charge of 0 the defect can capture a hole from the valence-band top, which frees 1.36 eV. The atoms then move, by 5.4 amu^½ Å in mass-weighted distance, and give 0.74 eV to phonons, so the emission peaks at 0.62 eV. Of that relaxation, 0.18 eV is the correction for the cell's size, mostly for the ions' polarisation beyond it. The motion and its forces are only those within the cell. By the forces that set off that motion, the phonons' mean energy is 47 meV, and so the Huang–Rhys factor is 16. That makes the band 0.44 eV wide at half its height in the cold, and 0.52 eV at 300 K. The two states' parabolas cross 0.13 eV up, which is the classical barrier to capture without light. Any error in HSE06's gap passes into these energies. Stiff modes rule the phonons' mean energy, and far softer ones the atoms' motion, so that Huang–Rhys factor can't be trusted. The hole is taken from its band's edge, though by this method it first traps itself in this crystal, by perhaps 0.18 eV, which would lower the zero-phonon line by as much. In our tests in GaN, this method's emission peaks were 0.15 to 0.9 eV too low.", "By this method an electron also traps itself in the perfect crystal, by 0.26 eV, so no more than the rest of its depth binds it to the defect.", "These numbers aren't settled, and are only for information. Counted from the valence-band top, the runs put the level (0/−1) at 2.87 eV.", "H₂ is taken as no richer than at 1000 K and 1 bar, and all else is at 0 K. Steam and hydrogen's other gaseous compounds are counted only as solids at 0 K, so in a crystal that hydrogen reduces easily the true formation energy is higher. With the Fermi level less than 0.39 eV above the valence-band top its energy is below zero, so it would form until it had pushed the Fermi level back."], "on_the_method": {"known_error": "This sort of defect wasn't checked systematically, but donors' levels deeper than 0.1 eV were 0.4 eV from measured ones on average, and anion vacancies' 0.6 eV; formation energies were 0.5 eV off for Schottky and Frenkel pairs, nearly all in halides, and a like calculation of neutral oxygen vacancies was 0.8 eV off."}}, "run_times": {"this_property": ["Our DFT code, r²SCAN single point, 2 runs (9 atoms): 5 s (4×4×4 k-mesh) and 9 s (6×6×6 k-mesh) on 4 vCPUs (AMD EPYC).", "Our DFT code, r²SCAN single point with band energies, 2 runs (9 atoms, 4×4×4 k-mesh): 6 s (bands at 3 k-points) and 9 s (bands at 20 k-points) on 4 vCPUs (AMD EPYC).", "Our DFT code, HSE06 single point (9 atoms, 4×4×4 k-mesh): 18 s on 16 vCPUs (AMD EPYC).", "Our DFT code, r²SCAN single point with band energies (9 atoms, 5×5×5 k-mesh, bands at 4 k-points): 9 s on 4 vCPUs (AMD EPYC).", "Our DFT code, r²SCAN DFPT Γ-point phonons, permittivity and Born charges with their ground state (9 atoms, 4×4×4 k-mesh, further k-points of its own for the field's response): 18 s on 16 vCPUs (AMD EPYC).", "pydefect, finite-size charge corrections, 16 runs: 2 to 3 s each on 4 vCPUs, summing to 35 s.", "Its runs, timed or not, include those on the perfect crystal, and any on an element, but not those behind its hull of competing phases."]}}